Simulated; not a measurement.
{"formula": "Sc6SiBi2", "space_group": "P-62m", "property": "orbital make-up of the electronic states", "method": {"name": "r²SCAN, with Löwdin's projections of the states", "program": "our DFT code", "known_error": "In our tests on 61 crystals, our DFT code and VASP agreed within 0.05 eV on a centre and 1 point on a share nine times in ten, but another choice of orbitals often changes a share by 10 to 60% of itself, and typically moves a centre by 0.1 eV, or by 0.3 for an early metal's d and 0.7 for a metal's p."}, "notes": ["Our DFT code projects the states on free atoms' orbitals, made orthogonal by Löwdin's method, and our own script averages over energy, so counts and shares are approximate.", "A shell's centre is the mean energy of the middle 80% of its filled states, over all its element's atoms, and its marks are the means around their 10% and 90% points. Its count includes its share of the bonds, so a formally empty shell has one too.", "Energies are from the Fermi level, and states are counted down to −17 eV. A shell may have gaps between its marks, so its centre is a mean and needn't be a level. Weight in a distant band can pull a mark far out, and the centre too.", "Densities of states are of both spins, and are converged to about 5%, except beside narrow peaks and in dips. Those at the Fermi level are averaged over about 0.1 eV, so beside a steep edge they take in its tail.", "The rest of the states lies in shells that aren't named, such as most elements' outer s, or in no orbital, as between the atoms. Most metals' empty p shells aren't projected on, so their neighbours' counts and shares take in part of that weight.", "The d shell of Sc is wide enough to take in part of the neighbours' states, so its weight in the filled states and at the Fermi level can be too high.", "These states are calculated without spin–orbit coupling, which would split Bi 6p.", "The remaining notes are on the crystal's structure and ground state.", "r²SCAN can give a metal moments that are too large, or that the real one lacks, and can choose the wrong order."], "caution": "The crystal's structure or ground state is in some doubt; see the notes after the results.", "structure": {"cell": {"a": 7.647, "c": 4.107}, "sites": [["Sc", "3f", 0.3886, 0, 0], ["Sc", "3g", 0.7637, 0, 0.5], ["Si", "1a", 0, 0, 0], ["Bi", "2d", "1/3", "2/3", 0.5]], "relaxed_in": "r²SCAN", "starting_structure": "a calculated one from the Alexandria database"}, "values": {"filled_shells": {"Sc 3d": {"electrons_per_atom": 1.9, "centre_eV": -1.46, "lower_mark_eV": -4.5, "upper_mark_eV": -0.2}, "Si 3p": {"electrons_per_atom": 3.4, "centre_eV": -2.61, "lower_mark_eV": -4.1, "upper_mark_eV": -1.9}, "Bi 6s": {"electrons_per_atom": 1.6, "centre_eV": -11.58, "lower_mark_eV": -12.0, "upper_mark_eV": -10.4}, "Bi 6p": {"electrons_per_atom": 4.0, "centre_eV": -3.19, "lower_mark_eV": -4.6, "upper_mark_eV": -1.8}}, "states_at_the_fermi_level_per_eV_per_atom": 0.77, "mean_states_per_eV_per_atom_in_ranges_from_the_fermi_level": {"−1.5 to 0 eV": 0.62, "−0.3 to 0 eV": 0.86, "0 to 0.3 eV": 0.56, "0 to 1.5 eV": 0.87}, "shares_at_the_fermi_level_percent": {"Sc 3d": 86, "Bi 6p": 2, "Si 3p": 1, "the rest": 10}, "states_at_the_fermi_level_per_eV_per_atom_of_its_element": {"Sc 3d": 1.0, "Si 3p": 0.083, "Bi 6s": 0.003, "Bi 6p": 0.078}}, "ground_state": {"method": "r²SCAN", "program": "our DFT code", "energy_above_hull_meV_per_atom": 1, "magnetic_order": "ferromagnetic", "kind_of_order_is_decided_in_this_method": false}, "notes_on_the_results": {"notes": ["Within 1.5 eV of the Fermi level the density of states, per eV and atom and averaged over about 0.1 eV, is highest (1.40) at the upper end of that range. Within 1.5 eV of the Fermi level it is lowest (0.12) at −1.35 eV.", "The remaining notes are on the crystal's structure and ground state.", "The magnetic order is undecided, since the lowest states are too close to rank with confidence."]}, "run_times": {"this_property": ["Our DFT code, r²SCAN single point with density of states (9 atoms, 324 k-points, 1,600-point k-mesh for the density of states, spin-polarised): 64 s on 16 vCPUs (AMD EPYC)."]}}